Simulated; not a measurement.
{"formula": "Ge5Te4Se", "space_group": "I4/mmm", "property": "Seebeck coefficient against doping and temperature", "of": {"carriers": "holes"}, "method": {"name": "Boltzmann equation at a constant relaxation time, on HSE06's bands with spin–orbit coupling, as our own script fitted them to its levels and r²SCAN's", "program": "The DFT code and BoltzTraP2 26.3.1", "known_error": "In our tests on five undoped semimetals at 300 K, it had the wrong sign in two, and missed the measured coefficients by 8 to 79 μV/K, while it gave another, Fe₂VAl, a false gap of about 1 eV. In later tests with the DFT code on ScAs and WSi₂, whose bands overlap by over 1 eV, it had the right signs, and missed their small coefficients by up to 7 μV/K. In our tests on 16 doped crystals with gaps under 1 eV in r²SCAN, it missed 66 measured coefficients by 20 μV/K in the median, and nine in ten by under 70. Our checks add no k-points between the lines that a note describes, so a value can occasionally be off by several times what they show, above all where many bands cross near an edge, as in a supercell."}, "notes": ["The undoped values hang on the gap, and the coefficient above all on the assumption that electrons and holes have the same relaxation time. At 300 K they hold only for a perfect crystal, since a real one's defects can outnumber so few carriers.", "Each mass is that of one parabolic band with as many holes and the same conductivity or Seebeck coefficient. Those are of the holes alone, and count the undoped crystal's own among them.", "The values without an axis are for grains of all orientations side by side.", "While one sign of carrier conducts, the coefficient depends on how the relaxation time changes with energy, and not on its length. The second set of values has scattering in proportion to the density of states, which in doped crystals missed measurements by more, nearly always falling short, and sometimes had the wrong sign.", "Doping only moves the Fermi level in the static crystal's bands, which is crude at 10²¹ per cm³. Phonon drag and polarons are left out, and whether the crystal can be so doped or so heated isn't calculated."], "caution": "Some of these results are doubtful; see the notes after them.", "structure": {"cell": {"a": 4.158, "c": 29.33}, "sites": [["Ge", "2a", 0, 0, 0], ["Ge", "4e", 0, 0, 0.2013], ["Ge", "4e", 0, 0, 0.4046], ["Te", "4e", 0, 0, 0.0994], ["Te", "4e", 0, 0, 0.3012], ["Se", "2b", 0, 0, 0.5]], "relaxed_in": "r²SCAN+rVV10", "starting_structure": "a calculated one from the Materials Project"}, "values": {"net_doping_per_cm3": [1e+18, 1e+19, 1e+20, 1e+21], "seebeck_coefficient_microvolt_per_K": {"300 K": [263, 133, 102, 36], "600 K": [234, 276, 171, 65], "900 K": [125, 195, 221, 92]}, "seebeck_coefficient_with_scattering_by_density_of_states_microvolt_per_K": {"300 K": [null, null, -41, 10], "600 K": [null, null, 0, 17], "900 K": [null, null, 52, 16]}, "seebeck_coefficient_by_axis_microvolt_per_K": {"a": {"300 K": [269, 139, 101, 35], "600 K": [268, 282, 169, 62], "900 K": [154, 215, 219, 88]}, "c": {"300 K": [null, null, 108, 39], "600 K": [139, 259, 177, 73], "900 K": [49, 138, 226, 105]}}, "conductivity_over_relaxation_time_1e18_per_ohm_m_s": {"300 K": [0.78, 5.9, 32, 160], "600 K": [1.2, 4.0, 27, 160], "900 K": [5.1, 6.0, 23, 150]}, "conductivity_over_relaxation_time_by_axis_1e18_per_ohm_m_s": {"a": {"300 K": [0.85, 6.7, 37, 190], "600 K": [1.3, 4.5, 31, 180], "900 K": [5.5, 6.7, 26, 160]}, "c": {"300 K": [null, 4.2, 20, 120], "600 K": [0.97, 2.8, 18, 120], "900 K": [4.2, 4.6, 16, 110]}}, "undoped_seebeck_coefficient_microvolt_per_K": {"300 K": null, "600 K": 173, "900 K": 116}, "undoped_seebeck_coefficient_with_scattering_by_density_of_states_microvolt_per_K": {"300 K": null, "600 K": null, "900 K": null}, "undoped_seebeck_coefficient_by_axis_microvolt_per_K": {"a": {"300 K": 358, "600 K": 219, "900 K": 145}, "c": {"300 K": null, "600 K": 57, "900 K": 38}}, "undoped_conductivity_over_relaxation_time_1e18_per_ohm_m_s": {"300 K": null, "600 K": 1.0, "900 K": 5.0}, "undoped_conductivity_over_relaxation_time_by_axis_1e18_per_ohm_m_s": {"a": {"300 K": 0.027, "600 K": 1.1, "900 K": 5.4}, "c": {"300 K": null, "600 K": 0.89, "900 K": 4.1}}, "undoped_carriers_of_each_sign_per_cm3": {"300 K": 2.6e+16, "600 K": 1.8e+18, "900 K": 1.3e+19}, "fermi_level_below_the_valence_band_top_eV": {"300 K": [0.0, 0.08, 0.2, 0.4], "600 K": [-0.07, 0.01, 0.16, 0.39], "900 K": [-0.07, -0.04, 0.1, 0.37]}, "conductivity_mass_in_electron_masses": {"300 K": [0.036, 0.048, 0.089, 0.17], "600 K": [0.068, 0.074, 0.1, 0.18], "900 K": [0.11, 0.11, 0.13, 0.19]}, "seebeck_mass_in_electron_masses": {"300 K": [0.16, 0.24, 0.8, 1.2], "600 K": [0.41, 0.47, 0.8, 1.1], "900 K": [0.72, 0.74, 0.88, 1.1]}, "highest_power_factor_over_relaxation_time_1e10_W_per_m_K2_s": {"300 K": 36, "600 K": 92, "900 K": 150}, "doping_at_that_power_factor_per_cm3": {"300 K": 2e+20, "600 K": 3e+20, "900 K": 4e+20}, "seebeck_coefficient_at_that_power_factor_microvolt_per_K": {"300 K": 91, "600 K": 126, "900 K": 143}, "with_a_coefficient_of_at_least_100_microvolt_per_K": {"highest_power_factor_over_relaxation_time_1e10_W_per_m_K2_s": {"300 K": 34}, "doping_at_that_power_factor_per_cm3": {"300 K": 1e+20}, "seebeck_coefficient_at_that_power_factor_microvolt_per_K": {"300 K": 101}}, "gap_of_these_bands_eV": 0.25}, "ground_state": {"method": "r²SCAN+rVV10", "program": "dft", "energy_above_hull_meV_per_atom": 70, "magnetic_order": "none"}, "notes_on_the_results": {"notes": ["The bands are r²SCAN's, corrected by a fit to HSE06's own levels at 48 k-points. Near the edges the fit misses a point that is left out of it by about 11 meV, on average.", "The bands have a gap of 0.25 eV, against a gap of 0.02 eV in r²SCAN with spin–orbit coupling.", "The sums count the calculated bands' states within 1.2 eV of the band edges, with BoltzTraP2's limit on the Fermi function's argument (fd._FD_XMAX) set to 60. For the second set, our script finds the mean squared velocity at each energy in bins of 0.005 meV, on up to eight randomly shifted k-meshes.", "BoltzTraP2 interpolated the bands from 815 k-points that symmetry leaves distinct, and misses further points near the edges by about 8 meV. The crystal's lattice planes lie up to 14.7 Å apart, so each k-point near a band edge was put on a line of 12 across the zone, at right angles to those planes. As a check, the sums were repeated with lines of half as many, and with a Fourier series that is smoother from one line to the next, and on a coarser mesh of the interpolated bands, each time with other random shifts. That changes the given tables of Seebeck coefficients and conductivities by 5% or less, with a coefficient's size taken as at least 86 μV/K and at most 500. Any that it changes by over 5%, or doesn't give, is null, as is an axis's coefficient wherever its conductivity is. So is any mass or power factor that rests on one, or itself changes by over 10%, or whose best doping isn't settled.", "The undoped crystal's own electrons and holes change the coefficient by 10 μV/K or more up to 10¹⁹ per cm³ at 600 K and up to 10¹⁹ at 900 K, and the second set's often at heavier doping and lower temperature too. Those values hang on the gap, and on giving electrons and holes the same relaxation time.", "The highest power factor is sought among the dopings of 10¹⁷ to 10²¹ per cm³ that give the coefficient the carriers' own sign, and leave the Fermi level within 0.5 eV of the gap. At 300 K its coefficient is under 100 μV/K in size, so the carriers' own conduction of heat would leave a poor thermoelectric.", "The remaining notes are on the crystal's structure and ground state.", "In r²SCAN+rVV10, a gap as narrow as this crystal's is often half the real one, or less."]}, "run_times": {"this_property": ["r²SCAN single point, 2 runs (10 atoms): 9 s (243 k-points) and 10 s (49 k-points) on 4 vCPUs (AMD EPYC).", "r²SCAN single point with band energies, 4 runs (10 atoms, 128 k-points): from 8 s (bands at 8 k-points) to 30 s (bands at 40 k-points) on 4 vCPUs (AMD EPYC), summing to 64 s.", "r²SCAN+SOC single point with band energies, 14 runs (10 atoms, 81 k-points): from 13 s (bands at 6 k-points) to 57 s (bands at 87 k-points) on 16 vCPUs, summing to 7.2 min.", "Gaussian-process model of a hybrid's correction to the bands, 4 runs: 2 to 3 s each on 4 vCPUs (AMD EPYC), summing to 9 s.", "HSE06+SOC single point with band energies, 4 runs (10 atoms, 25 k-points, light settings): from 90 s (bands at 12 k-points) to 2.1 min (bands at 9 k-points) on 32 vCPUs, summing to 7.1 min.", "BoltzTraP2, band interpolation and Boltzmann transport, 4 runs (10 atoms, 15 bands): from 38 s to 66 s (both of those: 815 irreducible k-points) on 4 vCPUs (AMD EPYC), summing to 3.6 min.", "Together these used 6.1 vCPU-hours."]}}